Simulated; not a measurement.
{"formula": "ScIrGe", "space_group": "Pnma", "property": "relaxed structure and formation energy", "method": {"name": "r²SCAN", "program": "dft", "known_error": "On alloys and other crystals with few anions or none in our tests, it missed measured formation enthalpies by 0.05 eV per atom and volumes by 1.5% on average. Its competing phases and elements may have used one too. Put on one zero, their energies agreed within 0.13 meV per atom in nine of ten, but about one magnetic run in fifty ended in another state."}, "notes": ["A learned potential took the relaxation's first steps, and DFT finished it. No distortion of lower symmetry was looked for, except any that an order of spins or orbitals brings, so the crystal may be unstable against one.", "The values with spin–orbit coupling rest on a further run, with no atom moved. All the others leave it out.", "The hull is built from a list of measured and predicted phases of these elements, in the same method. Most of those were relaxed by a learned potential and then loosely by DFT, which in a few left the potential's cell as it was.", "In our tests the cohesive energies of 22 transition metals missed by 0.4 eV per atom on average, and a compound carries its elements' errors in proportion.", "The states at the Fermi level are averaged over about 0.1 eV.", "The formation energy is relative to hcp Sc (ferromagnetic in r²SCAN, unlike the real metal; the moments lower it by about 40 meV per atom), fcc Ir and diamond Ge."], "values": {"formation_energy_eV_per_atom": -1.035, "energy_above_hull_meV_per_atom": 0, "cohesive_energy_eV_per_atom": 6.05, "band_gap_eV": 0.0, "states_at_fermi_level_per_eV_per_atom": 0.24, "unenhanced_sommerfeld_coefficient_mJ_per_K2_per_mol_of_atoms": 0.58, "density_g_per_cm3": 10.3, "volume_Å3_per_atom": 16.66, "magnetic_order": "none", "formation_energy_with_spin_orbit_eV_per_atom": -1.027, "band_gap_with_spin_orbit_eV": 0.0, "states_at_fermi_level_with_spin_orbit_per_eV_per_atom": 0.23, "dimensions_of_bonding": 3, "is_polar": false, "nearest_neighbours_Å": {"Ir–Ge": 2.49, "Sc–Ge": 2.83}, "neighbours": {"Sc": "5 Ge (2 at 2.83, 2 at 2.87 and 1 at 2.90 Å), 6 Ir at 2.91 to 3.11 Å and 4 Sc (2 at 3.37 and 2 at 3.50 Å)", "Ir": "4 Ge (2 at 2.49, 1 at 2.51 and 1 at 2.52 Å), 6 Sc at 2.91 to 3.11 Å and 2 Ir at 3.07 Å [distorted cuboctahedron]", "Ge": "4 Ir (2 at 2.49, 1 at 2.51 and 1 at 2.52 Å) and 5 Sc (2 at 2.83, 2 at 2.87 and 1 at 2.90 Å)"}, "shortest_distances_of_other_pairs_Å": {"Ge–Ge": 3.77}, "lowest_mixture_of_other_formulas": [{"formula": "Sc4Ir7Ge6", "space_group": "Im-3m", "share_of_atoms": 0.472, "formation_energy_eV_per_atom": -0.927, "structure_is_from": "the Materials Project"}, {"formula": "Sc2IrGe2", "space_group": "P4/mbm", "share_of_atoms": 0.417, "formation_energy_eV_per_atom": -0.969, "structure_is_from": "OQMD"}, {"formula": "ScIr", "space_group": "Pm-3m", "share_of_atoms": 0.111, "formation_energy_eV_per_atom": -1.122, "structure_is_from": "the Materials Project"}], "energy_above_that_mixture_meV_per_atom": -68}, "structure": {"cell": {"a": 6.491, "b": 4.131, "c": 7.453}, "sites": [["Sc", "4c", 0.0143, 0.25, 0.1895], ["Ir", "4c", 0.1621, 0.25, 0.5576], ["Ge", "4c", 0.283, 0.25, 0.8785]], "relaxed_in": "r²SCAN", "before_relaxation": {"source": "a calculated one from the Materials Project", "space_group": "Pnma", "cell": {"a": 6.5, "b": 4.133, "c": 7.462}, "sites": [["Sc", "4c", 0.0146, 0.25, 0.1895], ["Ir", "4c", 0.1622, 0.25, 0.5583], ["Ge", "4c", 0.283, 0.25, 0.8788]]}}, "notes_on_the_results": {"notes": ["Another structure of this formula, one built by analogy with a form of ScRhGe, in space group P-62m, lies 6 meV per atom above the crystal.", "The relaxed crystal is itself among the listed phases, one from the Materials Project, and the Materials Project or the COD lists a sample in its space group.", "No lower state came from starting with parallel spins.", "It has no gap, as the valence and conduction bands overlap, by at least 0.40 eV.", "With spin–orbit coupling it has no gap, as the valence and conduction bands overlap by at least 0.34 eV. Without it there is none, as they overlap by at least 0.40 eV. The two overlaps come from different k-points, so a change in them needn't all be the coupling's."]}, "run_times": {"relaxation_and_ground_state": ["r²SCAN single point, 4 runs (12 atoms): from 12 s (168 k-points, light settings) to 23 s (168 k-points, spin-polarised, light settings) on 4 vCPUs (AMD EPYC), summing to 71 s.", "r²SCAN single point (12 atoms, 450 k-points): 8 s on 16 vCPUs (AMD EPYC).", "r²SCAN relaxation (12 atoms, 200 k-points, 6 steps): 14 s on 16 vCPUs (AMD EPYC).", "r²SCAN single point with band energies, 2 runs (12 atoms, 224 k-points): 10 s (bands at 209 k-points) and 26 s (bands at 625 k-points) on 16 vCPUs (AMD EPYC).", "r²SCAN single point with band energies, 2 runs (12 atoms, 224 k-points): 17 s (bands at 10 k-points) and 21 s (bands at 18 k-points) on 4 vCPUs (AMD EPYC).", "r²SCAN single point with density of states (12 atoms, 108 k-points, 864-point k-mesh for the density of states): 11 s on 16 vCPUs (AMD EPYC).", "r²SCAN+SOC single point with density of states (12 atoms, 108 k-points, 864-point k-mesh for the density of states): 38 s on 16 vCPUs (AMD EPYC).", "r²SCAN+SOC single point with band energies (12 atoms, 108 k-points, bands at 14 k-points): 20 s on 16 vCPUs (AMD EPYC).", "Together these used 41 vCPU-minutes."]}}